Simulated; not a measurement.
{"formula": "YAg2ScSe4", "space_group": "P2/m", "property": "relaxed structure and formation energy", "method": {"name": "r²SCAN", "program": "dft", "known_error": "On compounds other than oxides and halides in our tests, it missed measured formation enthalpies by 0.06 eV per atom and volumes by 1.6% on average. Its competing phases and elements may have used any of our builds. Put on one zero, their energies agreed within 0.13 meV per atom in nine of ten, but about one magnetic run in fifty ended in another state."}, "notes": ["A learned potential took the relaxation's first steps, and DFT finished it. No distortion of lower symmetry was looked for, except any that an order of spins or orbitals brings, so the crystal may be unstable against one.", "The hull is built from a list of measured and predicted phases of these elements, in the same method. Most of those were relaxed by a learned potential and then loosely by DFT, which in a few left the potential's cell as it was.", "In our tests the cohesive energies of 22 transition metals missed by 0.4 eV per atom on average, and a compound carries its elements' errors in proportion.", "A label such as Ag1 counts that element's sites, in the structure's order.", "Our list of phases has no other structure of this formula, so none was compared.", "r²SCAN puts Cu's and Ag's filled d levels too high, so such a compound's gap is typically 0.6 to 1.1 eV too narrow, and can close."], "structure": {"cell": {"a": 6.958, "b": 4.046, "c": 7.006, "beta": 110.24}, "sites": [["Ag", "1a", 0, 0, 0], ["Ag", "1f", 0, 0.5, 0.5], ["Y", "1e", 0.5, 0.5, 0], ["Sc", "1g", 0.5, 0, 0.5], ["Se", "2m", 0.2606, 0, 0.7401], ["Se", "2n", 0.2645, 0.5, 0.2625]], "relaxed_in": "r²SCAN", "before_relaxation": {"source": "a calculated one from the Alexandria database", "space_group": "P2/m", "cell": {"a": 7.014, "b": 4.069, "c": 7.046, "beta": 111.01}, "sites": [["Ag", "1a", 0, 0, 0], ["Ag", "1f", 0, 0.5, 0.5], ["Y", "1e", 0.5, 0.5, 0], ["Sc", "1g", 0.5, 0, 0.5], ["Se", "2m", 0.2607, 0, 0.7362], ["Se", "2n", 0.2638, 0.5, 0.2597]]}}, "values": {"formation_energy_eV_per_atom": -1.309, "energy_above_hull_meV_per_atom": 49, "cohesive_energy_eV_per_atom": 4.31, "band_gap_eV": 1.45, "gap_is_direct": false, "least_direct_gap_eV": 1.55, "density_g_per_cm3": 5.97, "volume_Å3_per_atom": 23.13, "magnetic_order": "none", "dimensions_of_bonding": 3, "is_polar": false, "nearest_neighbours_Å": {"Sc–Se": 2.75, "Y–Se": 2.84, "Ag–Se": 2.85}, "neighbours": {"Ag1": "6 Se (4 at 2.92 and 2 at 2.98 Å) [AgSe₆ octahedron]", "Ag2": "6 Se (4 at 2.85 and 2 at 2.88 Å) [AgSe₆ octahedron, angles 86 to 94°]", "Y": "6 Se (4 at 2.84 and 2 at 2.86 Å) [YSe₆ octahedron, angles 86 to 94°]", "Sc": "6 Se (2 at 2.75 and 4 at 2.77 Å) [ScSe₆ octahedron, angles 86 to 94°]", "Se1": "1 Sc at 2.75 Å, 2 Y at 2.84 Å and 3 Ag (2 at 2.85 and 1 at 2.98 Å)", "Se2": "2 Sc at 2.77 Å, 1 Y at 2.86 Å and 3 Ag (1 at 2.88 and 2 at 2.92 Å)"}, "shortest_distances_of_other_pairs_Å": {"Ag–Y": 3.99, "Ag–Sc": 3.99}, "lowest_mixture_of_other_formulas": [{"formula": "AgScSe2", "space_group": "P-3m1", "share_of_atoms": 0.5, "formation_energy_eV_per_atom": -1.281, "structure_is_from": "the Materials Project"}, {"formula": "YAgSe2", "space_group": "P-42_1m", "share_of_atoms": 0.5, "formation_energy_eV_per_atom": -1.434, "structure_is_by_analogy": true}], "energy_above_that_mixture_meV_per_atom": 49}, "notes_on_the_results": {"notes": ["Through its 6 Se, Ag1 shares edges with 6 Ag, 4 Y and 2 Sc, and corners with 6 Sc. Through its 6 Se, Ag2 shares edges with 6 Ag, 2 Y and 4 Sc, and corners with 6 Y. Through its 6 Se, Y shares edges with 6 Ag, 2 Y and 4 Sc, and corners with 6 Ag. Through its 6 Se, Sc shares edges with 6 Ag, 4 Y and 2 Sc, and corners with 6 Ag.", "The formation energy is relative to fcc Ag, hcp Y (ferromagnetic in r²SCAN, unlike the real metal; the moments lower that metal by about 40 meV per Y atom), hcp Sc (ferromagnetic in r²SCAN, unlike the real metal; the moments lower that metal by about 40 meV per Sc atom) and trigonal Se.", "No moments survive from a start with parallel spins.", "The band gap is indirect, from the zone-boundary point k = (0.5, 0, 0) to Γ. The least direct gap lies at the zone-boundary point k = (0.5, 0, 0). Here k is in the reciprocal axes of the conventional cell."]}, "run_times": {"relaxation_and_ground_state": ["The learned potential PET-MAD, first guess at the structure, which DFT may not use (8 atoms): 12 s on 4 vCPUs (AMD EPYC).", "r²SCAN single point, 2 runs (8 atoms): 12 s (54 k-points, spin-polarised) and 18 s (224 k-points) on 4 vCPUs (AMD EPYC).", "r²SCAN relaxation (8 atoms, 54 k-points, 4 steps): 12 s on 4 vCPUs (AMD EPYC).", "r²SCAN single point with band energies, 2 runs (8 atoms, 54 k-points): 12 s (bands at 51 k-points) and 21 s (bands at 124 k-points) on 4 vCPUs (AMD EPYC).", "Together these used 5.8 vCPU-minutes."]}}